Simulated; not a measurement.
{"formula": "ZnInAlS4", "space_group": "I-4", "property": "band gap under pressure", "method": {"name": "r²SCAN, from cells of slightly less and more volume with the shape and atoms relaxed, at 0 K", "program": "dft", "known_error": "In our tests of r²SCAN on nine mostly stiff crystals without moments, the gap's dE/d ln V was on average 1.0 eV from the measured one and its dE/dP 7 meV per GPa, though a soft crystal's error per GPa can be many times that."}, "notes": ["The remaining notes are on the crystal's structure and ground state.", "The gap in r²SCAN is typically 20 to 30% too narrow, by our tests."], "caution": "Some of these results are doubtful; see the notes after them.", "values": {"gap_slope_with_pressure_meV_per_GPa": null, "gap_slope_with_log_volume_eV": null, "least_direct_gap_slope_with_log_volume_eV": -2.74, "hydrostatic_bulk_modulus_GPa": 44.9}, "structure": {"cell": {"a": 5.526, "c": 10.413}, "sites": [["Zn", "2a", 0, 0, 0], ["In", "2b", 0, 0, 0.5], ["Al", "2c", 0, 0.5, 0.25], ["S", "8g", 0.2345, 0.2444, 0.1354]], "relaxed_in": "r²SCAN", "starting_structure": "a calculated one, made by putting other elements into a structure from the Materials Project or the Crystallography Open Database and relaxing it with the learned potential PET-OMat"}, "ground_state": {"method": "r²SCAN", "program": "dft", "energy_above_hull_meV_per_atom": 3, "band_gap_eV": 2.69, "magnetic_order": "none"}, "notes_on_the_results": {"notes": ["With 2% less and more volume (steps of 0.02 in ln V), and the shape and atoms relaxed, the pressure changes by +0.93 and −0.87 GPa, which is a bulk modulus of 44.9 GPa. Each 1% of volume changes a by 0.37% and c by 0.26%.", "The r²SCAN gap changes by +53 meV when squeezed and by −89 meV when stretched. Those make no single slope, as the top of the valence bands moves to another k-point when stretched. The squeezed side alone gives a dE/d ln V of −2.63 eV and the stretched side −4.45, and neither counts as a result.", "The least direct gap changes by +53 meV when squeezed and by −57 meV when stretched, so its dE/d ln V is −2.74 eV and its dE/dP is 61.0 meV per GPa."]}, "run_times": {"this_property": ["r²SCAN relaxation in a fixed cell, 5 runs (7 atoms, 245 k-points): from 6 s (1 step) to 11 s (4 steps) on 16 vCPUs (AMD EPYC), summing to 40 s.", "r²SCAN single point with band energies, 3 runs (7 atoms): from 7 s (4×4×4 k-mesh, bands at 25 k-points) to 9 s (4×4×4 k-mesh, bands at 24 k-points) on 4 vCPUs (AMD EPYC), summing to 24 s.", "Together these used 12 vCPU-minutes."]}}